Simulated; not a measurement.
{"formula": "Na4PbO4", "space_group": "P-1", "property": "point defect", "of": {"defect": "interstitial Na"}, "method": {"name": "HSE06 supercell at one k-point, with the atoms held where r²SCAN left them after a search in PBEsol, and corrected for its size", "program": "VASP 6.6.1, with our DFT code for the band gap and the permittivities, and pydefect 0.10.1 for the correction"}, "notes": ["Charges from +1 to −1 were calculated, in a supercell of 54 atoms whose images lie 9.8 Å apart. There, at one mean-value k-point, away from Γ, VASP relaxed six defect structures with PBEsol, and then, with r²SCAN, the best at each charge that the defect held. A relaxation stops, often at its first step in the second functional, once it is predicted to gain under 4 meV more in the first or 8 meV in the second, and that gain is counted. One that runs out of steps may have up to 50 meV left. The size correction (after Kumagai and Oba) uses a static permittivity of 6.7 to 8.5 by axis.", "Only its likeliest places were calculated, so a lower one may have been missed. Only the nearest neighbours are listed, so longer bonds may be left out.", "In such a compound of Pb, HSE06's gap may be too wide as well as too narrow, and the levels' depths err with it.", "The remaining notes are on the crystal's structure and ground state.", "The gap in r²SCAN is typically 20 to 30% too narrow, by our tests."], "caution": "Some of these results are doubtful; see the notes after them.", "structure": {"cell": {"a": 5.931, "b": 5.936, "c": 8.965, "alpha": 70.93, "beta": 82.49, "gamma": 68.76}, "sites": [["Na", "2i", 0.2214, 0.1121, 0.2054], ["Na", "2i", 0.2357, 0.9808, 0.5677], ["Na", "2i", 0.2461, 0.564, 0.4086], ["Na", "2i", 0.2518, 0.7481, 0.9949], ["Pb", "2i", 0.225, 0.3389, 0.7709], ["O", "2i", 0.0107, 0.1155, 0.8041], ["O", "2i", 0.0147, 0.685, 0.6225], ["O", "2i", 0.3419, 0.348, 0.9734], ["O", "2i", 0.4915, 0.1996, 0.6146]], "relaxed_in": "r²SCAN", "starting_structure": "a calculated one from the Materials Project"}, "values": {"host_band_gap_eV": 2.81, "stable_charges": [1, 0], "further_charges_may_be_stable": true, "transition_levels": [{"charges": "+1/0", "above_valence_band_eV": null, "below_conduction_band_eV": null}]}, "ground_state": {"method": "r²SCAN", "program": "our DFT code", "energy_above_hull_meV_per_atom": 22, "magnetic_order": "none"}, "notes_on_the_results": {"notes": ["VASP then ran HSE06 on two of the defect's structures and on the perfect cell, with the atoms held. Those are the states that were stable in r²SCAN or might become so, and the hybrid hasn't tested any other charge. The valence-band top is the perfect cell's highest level, moved by r²SCAN's step from its k-point to the true top, and the gap of 2.8 eV is HSE06's by our DFT code. These values leave out spin–orbit coupling, which hardly changes the ground state's gap.", "As the Fermi level rises through the gap, the defect's charge goes from +1 to 0. (+1/0) isn't settled: at a charge of 0, the search for a trapped electron found only one that has at most a quarter of its orbital on any one atom, and whose depth this method can't give. Such a carrier can still be a small polaron that one atom shares with its neighbours. By r²SCAN or r²SCAN+rVV10, with the self-interaction taken out, most that we examined had over two thirds of their orbital on seven atoms. It isn't known whether the defect can turn negative.", "Counting from the valence-band top, the study from r²SCAN's energies, in the same gap, has (+1/0) not settled.", "At a charge of +1, it has 4 O at 2.29 to 2.53 Å and 2 Na at 2.40 to 2.70 Å.", "In HSE06 some of the charge is in a band at a charge of 0, so that state is left out.", "These further numbers aren't settled. A state at a charge of 0 isn't counted, since some of the charge is in a band. If it is counted, then by HSE06's own states, at +1 and 0, (+1/0) lies 0.27 eV inside the conduction band. The energy of an electron in a wide orbital depends on the cell. At its one k-point, the perfect crystal's lowest empty level lies 0.58 eV above the conduction-band bottom, and the electron gains up to 0.16 eV by exchange with itself.", "The remaining notes are on the crystal's structure and ground state.", "Learned potentials relaxed some other structures of this formula and put them higher, and DFT didn't calculate them, so one may still be lower."], "on_the_method": {"known_error": "This sort of defect wasn't checked systematically, but donors' levels deeper than 0.1 eV were 0.3 eV from measured ones on average, and anion vacancies' 0.5 eV."}}, "run_times": {"this_property": ["Our DFT code, r²SCAN single point (18 atoms, 32 k-points): 19 s on 4 vCPUs (AMD EPYC).", "Our DFT code, HSE06 single point (18 atoms, 32 k-points): 1.8 min on 16 vCPUs (AMD EPYC).", "Our DFT code, r²SCAN single point with band energies (18 atoms, 75 k-points, bands at 4 k-points): 8 s on 16 vCPUs (AMD EPYC).", "Our DFT code, r²SCAN DFPT Γ-point phonons, permittivity and Born charges with their ground state (18 atoms, 60 k-points, further k-points of its own for the field's response): 94 s on 16 vCPUs (AMD EPYC).", "pydefect, finite-size charge corrections, 14 runs: 2 to 3 s each on 4 vCPUs, summing to 32 s.", "Its runs, timed or not, include those on the perfect crystal, and the semilocal search for the defect's structures."]}}